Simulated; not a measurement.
{"formula": "CaAlF5", "space_group": "C2/c", "property": "point defect", "of": {"defect": "interstitial Ca"}, "method": {"name": "HSE06 supercell at one k-point, with the atoms held where r²SCAN left them after a search in PBEsol, and corrected for its size", "program": "VASP 6.6.1, with our DFT code for the band gap and the permittivities, and pydefect 0.10.1 for the correction", "known_error": "This sort of defect wasn't checked systematically, but donors' levels deeper than 0.1 eV were 0.3 eV from measured ones on average, and anion vacancies' 0.5 eV."}, "notes": ["Charges from +2 to 0 were calculated, in a supercell of 70 atoms whose images lie 9.7 Å apart. There, at one mean-value k-point, away from Γ, VASP relaxed seven defect structures with PBEsol, and then, with r²SCAN, the best at each charge that the defect held. A relaxation stops, often at its first step in the second functional, once it is predicted to gain under 4 meV more in the first or 8 meV in the second, and that gain is counted. One that runs out of steps may have up to 50 meV left. The size correction (after Kumagai and Oba) uses a static permittivity of 4.4 to 6.6 by axis.", "Only its likeliest places were calculated, so a lower one may have been missed. Only the nearest neighbours are listed, so longer bonds may be left out.", "The remaining notes are on the crystal's structure and ground state.", "The gap of a halide in r²SCAN is typically 25 to 35% too narrow, by our tests."], "caution": "Some of these results are doubtful; see the notes after them.", "structure": {"cell": {"a": 8.722, "b": 6.311, "c": 7.324, "beta": 114.95}, "sites": [["Ca", "4e", 0, 0.4553, 0.25], ["Al", "4a", 0, 0, 0], ["F", "4e", 0, 0.0598, 0.25], ["F", "8f", 0.0123, 0.2836, 0.9725], ["F", "8f", 0.2219, 0.0188, 0.6139]], "relaxed_in": "r²SCAN", "starting_structure": "a measured one from the Crystallography Open Database"}, "values": {"host_band_gap_eV": 9.63, "stable_charges": [2, 1, 0], "further_charges_may_be_stable": true, "transition_levels": [{"charges": "+2/+1", "above_valence_band_eV": 8.02, "below_conduction_band_eV": 1.61}, {"charges": "+1/0", "above_valence_band_eV": 9.06, "below_conduction_band_eV": 0.57}]}, "ground_state": {"method": "r²SCAN", "program": "our DFT code", "energy_above_hull_meV_per_atom": 5, "magnetic_order": "none"}, "notes_on_the_results": {"notes": ["VASP then ran HSE06 on three of the defect's structures and on the perfect cell, with the atoms held. Those are the states that were stable in r²SCAN or might become so, and the hybrid hasn't tested any other charge. The valence-band top is the perfect cell's highest level, moved by r²SCAN's step from its k-point to the true top, and the gap of 9.6 eV is HSE06's by our DFT code.", "As the Fermi level rises through the gap, the defect's charge goes from +2 to +1, then 0. (+2/+1) lies 8.02 eV above the valence-band top and 1.61 eV below the conduction-band bottom. (+1/0) lies 9.06 eV above the valence-band top and 0.57 eV below the conduction-band bottom. No negative state was found to be stable in the gap.", "Counting from the valence-band top, the study from r²SCAN's energies, in the same gap, has (+2/+1) at 7.84 eV; (+1/0) at 8.94 eV.", "At a charge of +2, it has 7 F at 2.19 to 2.33 Å. At a charge of +1, with one unpaired electron and 46% of the atoms' spin on one Ca, it has 7 F at 2.24 to 2.46 Å. At a charge of 0, it has 7 F at 2.28 to 2.63 Å.", "No run was made at a negative charge, since the search stops where PBEsol shows no level of the defect's own for more electrons, so such a state isn't ruled out.", "HSE06 often makes so wide a gap too narrow, by a few tenths of an eV or, in the widest, by over 2 eV, so levels may lie further from one edge or both than is given, and one just inside the true gap may be missed."]}, "run_times": {"this_property": ["Our DFT code, r²SCAN single point (14 atoms, 60 k-points): 7 s on 4 vCPUs (AMD EPYC).", "Our DFT code, HSE06 single point with band energies (14 atoms, 32 k-points, bands at 2 k-points): 44 s on 16 vCPUs (AMD EPYC).", "Our DFT code, r²SCAN single point with band energies (14 atoms, 100 k-points, bands at 4 k-points): 11 s on 4 vCPUs (AMD EPYC).", "Our DFT code, r²SCAN DFPT Γ-point phonons, permittivity and Born charges with their ground state (14 atoms, 60 k-points, further k-points of its own for the field's response): 19 s on 16 vCPUs (AMD EPYC).", "pydefect, finite-size charge corrections, 9 runs: 2 to 3 s each on 4 vCPUs (AMD EPYC), summing to 22 s.", "Its runs, timed or not, include those on the perfect crystal, and the semilocal search for the defect's structures."]}}